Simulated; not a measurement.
{"material": "monolayer ZrSe₂ on TaN(110)", "family": "contacts to monolayer semiconductors", "design": {"channel": "ZrSe2", "contact": "TaN", "face": "(110)"}, "system": "monolayer ZrSe₂ on TaN(110)", "channel": "ZrSe₂", "contact": "TaN", "contact_structure": "rock salt", "contact_face": "(110)", "method": "One unstrained sheet on a slab of the contact, relaxed in r²SCAN+rVV10 by our DFT code, with 0.1 eV of Gaussian smearing, from a structure that the learned potential PET-MAD had chosen and relaxed. The free sheet's HSE06 band edges, with spin–orbit shifts from r²SCAN in VASP, are placed by the electrostatic potential at the sheet's innermost atoms. The values are the cells' weighted mean.", "check_against_measurements": {"summary": "Against published spectra of 18 monolayers on clean conductors (such as those of Bruix et al.), hole barriers were 0.20 eV off (root mean square, and 0.64 at worst), and the change from one channel to another 0.13 eV off, while three monolayer transistors' electron barriers (Xing et al. and Liu et al.) were 0.16 to 0.63 eV under the calculated ones. The change from one contact to another is much less sure: in those spectra it was 0.23 eV off, no better than predicting no change (0.20), and in devices, mostly of thicker flakes that were calculated as one sheet, it was 0.34 eV off against 0.42, a gain that rests on one laboratory's series, with only 5 of 14 large calculated changes measured at half their size or more. One more measured contact gave no result, as its relaxation didn't settle. A later comparison, with one spectrum each of MoSSe, WSSe, PtTe₂, phosphorene, arsenene and PbI₂ (such as that of Sakano et al.), was worse: their hole barriers were 0.38 eV off (0.73 for phosphorene), and a change of channel 0.41 eV, against 0.73 for predicting none. Beyond those, only the dichalcogenides of Mo and W, PtSe₂, InSe and GaSe were compared. The other properties, the metallic compounds and most of the other contacts weren't.", "properties": {"electron barrier": {"bar": "missed, with an error of 0.23 eV in a change of contact in spectra, against 0.20 for predicting no change, though it met the bar in devices and, over all the spectra, for a change of channel", "least_change_taken_as_resolved": "0.45 eV"}, "hole barrier": {"bar": "missed, with an error of 0.23 eV in a change of contact in spectra, against 0.20 for predicting no change, though it met the bar in devices and, over all the spectra, for a change of channel", "least_change_taken_as_resolved": "0.45 eV"}}, "failed": {"a barrier's change between two contacts, against spectra": "an error in a change of 0.23 eV, against a bar of 0.40 and 0.20 for predicting no change, though it beat that against devices"}}, "limits": "This is an ideal, clean and static contact to an undoped sheet, unlike a metal that is evaporated straight onto one. The free sheet's edges are moved rigidly, which leaves out the contact's screening of the gap and the mixing of their states. Barriers read from transistors can be far lower. Only pure Fe, Co and Ni have spin, and no charge density wave is looked for, though a contact's free top layer can relax into one. The sheet can shift one thin slab's work function by up to about 0.3 eV.", "caution": "Some of these results are doubtful; see the notes after them.", "definitions": "The electron barrier is the sheet's conduction edge less the Fermi level, and the hole barrier the Fermi level less its valence edge. The spacing is between the two facing planes of atoms. The work of separation parts the two without letting either relax.", "free_sheet": {"structure": "1T", "lattice_A": [3.792, 3.792], "ionisation_energy_eV": 6.015, "electron_affinity_eV": 4.972}, "values": {"electron_barrier_eV": 0.271, "hole_barrier_eV": 0.771, "work_function_of_slab_underside_eV": 4.481, "vacuum_level_change_on_adding_sheet_eV": 0.516, "rigid_work_of_separation_J_per_m2": 1.804, "spacing_between_outer_planes_A": 2.454}, "cells": [{"contact_thickness": "6 planes", "contact_strains": [0.0445, -0.0264], "area_A2": 124.55, "weight": 0.5, "values": {"electron_barrier_eV": 0.268, "hole_barrier_eV": 0.774, "work_function_of_slab_underside_eV": 4.593, "vacuum_level_change_on_adding_sheet_eV": 0.404, "rigid_work_of_separation_J_per_m2": 1.768, "spacing_between_outer_planes_A": 2.461}, "largest_force_eV_per_A": 0.039, "structure_from_learned_potential": {"cell_A": [[-1.896, 9.853, 0.0], [-11.377, -6.568, 0.0], [0.0, 0.0, 27.52]], "symbols": ["Zr", "Se", "Se", "Zr", "Se", "Se", "Zr", "Se", "Se", "Zr", "Se", "Se", "Zr", "Se", "Se", "Zr", "Se", "Se", "Zr", "Se", "Se", "Zr", "Se", "Se", "Zr", "Se", "Se", "Zr", "Se", "Se", "Ta", "Ta", "Ta", "Ta", "Ta", "Ta", "Ta", "Ta", "Ta", "N", "N", "N", "N", "N", "N", "N", "N", "N", "Ta", "Ta", "Ta", "Ta", "Ta", "Ta", "Ta", "Ta", "Ta", "N", "N", "N", "N", "N", "N", "N", "N", "N", "Ta", "Ta", "Ta", "Ta", "Ta", "Ta", "Ta", "Ta", "Ta", "N", "N", "N", "N", "N", "N", "N", "N", "N", "Ta", "Ta", "Ta", "Ta", "Ta", "Ta", "Ta", "Ta", "Ta", "N", "N", "N", "N", "N", "N", "N", "N", "N", "Ta", "Ta", "Ta", "Ta", "Ta", "Ta", "Ta", "Ta", "Ta", "N", "N", "N", "N", "N", "N", "N", "N", "N", "Ta", "Ta", "Ta", "Ta", "Ta", "Ta", "Ta", "Ta", "Ta", "N", "N", "N", "N", "N", "N", "N", "N", "N"], "positions_A": [[-11.206, 4.039, 18.807], [-11.329, 6.329, 20.223], [-9.191, 5.184, 17.284], [-13.275, 7.341, 18.618], [-13.241, 9.421, 20.364], [-11.305, 8.545, 17.181], [-7.38, 4.191, 19.033], [-7.424, 6.463, 20.419], [-5.625, 5.25, 17.311], [-9.376, 7.441, 18.825], [-9.266, 9.605, 20.386], [-7.435, 8.537, 17.187], [-11.333, 10.687, 19.051], [-11.291, 12.918, 20.52], [-9.537, 11.869, 17.348], [-5.465, 7.432, 18.798], [-5.504, 9.699, 20.183], [-3.496, 8.406, 16.928], [-7.488, 10.79, 18.74], [-7.4, 12.836, 20.462], [-5.663, 11.941, 16.964], [-1.73, 7.376, 18.753], [-1.835, 9.614, 20.237], [0.264, 8.431, 17.273], [-3.619, 10.651, 18.53], [-3.678, 12.779, 20.178], [-1.613, 11.632, 16.912], [-5.644, 14.036, 18.821], [-5.526, 16.199, 20.387], [-3.872, 15.074, 17.042], [-2.534, 6.891, 14.815], [-8.452, 5.158, 14.75], [-3.326, 3.993, 14.84], [-8.6, 2.128, 14.767], [-4.514, 1.155, 14.596], [-0.4, 0.058, 14.834], [-9.754, -0.657, 14.65], [-5.645, -1.777, 14.655], [-10.654, -3.639, 14.592], [-6.646, 1.643, 14.65], [-11.92, -0.147, 14.695], [-7.668, -1.217, 14.68], [-1.407, 3.454, 14.661], [-8.593, -4.128, 14.696], [-6.288, 4.683, 14.573], [-2.417, 0.595, 14.664], [-11.551, 2.868, 14.576], [-5.422, 7.574, 14.588], [-2.983, -0.855, 13.28], [-8.234, -2.649, 13.224], [-5.701, 6.086, 13.308], [-10.995, 4.258, 13.275], [-6.505, 3.205, 13.254], [-2.1, 2.09, 13.202], [-11.8, 1.368, 13.27], [-7.346, 0.259, 13.187], [-1.208, 5.001, 13.22], [-8.81, 3.703, 13.292], [-2.701, 8.46, 13.306], [-9.616, 0.896, 13.254], [-3.53, 5.578, 13.411], [-10.434, -2.074, 13.192], [-7.954, 6.61, 13.23], [-4.338, 2.755, 13.301], [-11.345, -5.103, 13.241], [-5.208, -0.325, 13.204], [-4.424, 1.095, 11.681], [-9.692, -0.73, 11.681], [-5.267, -1.825, 11.681], [-10.534, -3.649, 11.681], [-8.006, 5.109, 11.681], [-3.582, 4.014, 11.681], [0.0, 0.0, 11.681], [-8.849, 2.19, 11.681], [-2.739, 6.933, 11.681], [-8.322, -4.196, 11.626], [-2.212, 0.547, 11.626], [-11.061, 2.737, 11.626], [-4.951, 7.481, 11.626], [-11.904, -0.182, 11.626], [-7.479, -1.277, 11.626], [-5.794, 4.561, 11.626], [-1.369, 3.467, 11.626], [-6.636, 1.642, 11.626], [-6.215, 3.102, 10.096], [-11.482, 1.277, 10.096], [-7.058, 0.182, 10.096], [-0.948, 4.926, 10.096], [-7.901, -2.737, 10.096], [-5.372, 6.021, 10.096], [-1.791, 2.007, 10.096], [-10.64, 4.196, 10.096], [-2.634, -0.912, 10.096], [-10.113, -2.19, 10.063], [-4.003, 2.554, 10.063], [-10.956, -5.109, 10.063], [-4.846, -0.365, 10.063], [-2.318, 8.393, 10.063], [-9.27, 0.73, 10.063], [-5.688, -3.284, 10.063], [-3.16, 5.474, 10.063], [-8.427, 3.649, 10.063], [-8.006, 5.109, 8.384], [0.0, 0.0, 8.384], [-8.849, 2.19, 8.384], [-2.739, 6.933, 8.384], [-9.692, -0.73, 8.384], [-5.267, -1.825, 8.384], [-3.582, 4.014, 8.384], [-10.534, -3.649, 8.384], [-4.424, 1.095, 8.384], [-11.904, -0.182, 8.573], [-5.794, 4.561, 8.573], [-1.369, 3.467, 8.573], [-6.636, 1.642, 8.573], [-2.212, 0.547, 8.573], [-11.061, 2.737, 8.573], [-7.479, -1.277, 8.573], [-4.951, 7.481, 8.573], [-8.322, -4.196, 8.573], [-7.901, -2.737, 7.116], [-1.791, 2.007, 7.116], [-10.64, 4.196, 7.116], [-2.634, -0.912, 7.116], [-11.482, 1.277, 7.116], [-7.058, 0.182, 7.116], [-5.372, 6.021, 7.116], [-0.948, 4.926, 7.116], [-6.215, 3.102, 7.116], [-2.318, 8.393, 7.0], [-5.688, -3.284, 7.0], [-3.16, 5.474, 7.0], [-8.427, 3.649, 7.0], [-4.003, 2.554, 7.0], [-10.956, -5.109, 7.0], [-9.27, 0.73, 7.0], [-4.846, -0.365, 7.0], [-10.113, -2.19, 7.0]]}, "structure_after_dft": {"cell_A": [[-1.896, 9.853, 0.0], [-11.377, -6.568, 0.0], [0.0, 0.0, 27.52]], "symbols": ["Zr", "Se", "Se", "Zr", "Se", "Se", "Zr", "Se", "Se", "Zr", "Se", "Se", "Zr", "Se", "Se", "Zr", "Se", "Se", "Zr", "Se", "Se", "Zr", "Se", "Se", "Zr", "Se", "Se", "Zr", "Se", "Se", "Ta", "Ta", "Ta", "Ta", "Ta", "Ta", "Ta", "Ta", "Ta", "N", "N", "N", "N", "N", "N", "N", "N", "N", "Ta", "Ta", "Ta", "Ta", "Ta", "Ta", "Ta", "Ta", "Ta", "N", "N", "N", "N", "N", "N", "N", "N", "N", "Ta", "Ta", "Ta", "Ta", "Ta", "Ta", "Ta", "Ta", "Ta", "N", "N", "N", "N", "N", "N", "N", "N", "N", "Ta", "Ta", "Ta", "Ta", "Ta", "Ta", "Ta", "Ta", "Ta", "N", "N", "N", "N", "N", "N", "N", "N", "N", "Ta", "Ta", "Ta", "Ta", "Ta", "Ta", "Ta", "Ta", "Ta", "N", "N", "N", "N", "N", "N", "N", "N", "N", "Ta", "Ta", "Ta", "Ta", "Ta", "Ta", "Ta", "Ta", "Ta", "N", "N", "N", "N", "N", "N", "N", "N", "N"], "positions_A": [[-10.979, 4.102, 18.779], [-11.105, 6.394, 20.141], [-8.967, 5.252, 17.235], [-13.046, 7.425, 18.449], [-12.972, 9.46, 20.264], [-11.006, 8.662, 17.165], [-7.097, 4.277, 18.952], [-7.193, 6.524, 20.345], [-5.322, 5.261, 17.22], [-9.145, 7.499, 18.776], [-9.048, 9.653, 20.338], [-7.19, 8.592, 17.131], [-11.06, 10.8, 19.011], [-11.034, 13.008, 20.465], [-9.293, 11.952, 17.287], [-5.225, 7.457, 18.707], [-5.315, 9.708, 20.156], [-3.276, 8.427, 16.887], [-7.261, 10.855, 18.698], [-7.185, 12.877, 20.427], [-5.44, 11.97, 16.969], [-1.468, 7.387, 18.676], [-1.6, 9.649, 20.156], [0.509, 8.51, 17.215], [-3.476, 10.652, 18.499], [-3.398, 12.813, 20.103], [-1.436, 11.636, 16.912], [-5.372, 14.087, 18.833], [-5.282, 16.269, 20.328], [-3.685, 15.101, 16.996], [-2.615, 6.802, 14.676], [-8.35, 5.104, 14.69], [-3.306, 4.053, 14.731], [-8.607, 2.099, 14.726], [-4.436, 1.16, 14.624], [-0.296, 0.049, 14.671], [-9.683, -0.663, 14.644], [-5.494, -1.761, 14.6], [-10.603, -3.603, 14.598], [-6.614, 1.626, 14.616], [-11.929, -0.151, 14.622], [-7.583, -1.267, 14.613], [-1.357, 3.449, 14.627], [-8.554, -4.154, 14.641], [-6.283, 4.658, 14.614], [-2.375, 0.59, 14.645], [-11.532, 2.859, 14.603], [-5.298, 7.538, 14.605], [-2.998, -0.852, 13.297], [-8.249, -2.645, 13.248], [-5.778, 6.092, 13.301], [-11.021, 4.266, 13.249], [-6.54, 3.184, 13.28], [-2.124, 2.096, 13.233], [-11.828, 1.374, 13.28], [-7.348, 0.26, 13.24], [-1.156, 4.987, 13.226], [-8.91, 3.722, 13.277], [-2.804, 8.465, 13.272], [-9.782, 0.928, 13.244], [-3.747, 5.606, 13.293], [-10.475, -2.049, 13.215], [-8.054, 6.626, 13.242], [-4.444, 2.762, 13.284], [-11.404, -5.036, 13.238], [-5.275, -0.261, 13.211], [-4.424, 1.095, 11.76], [-9.692, -0.73, 11.76], [-5.267, -1.825, 11.76], [-10.534, -3.649, 11.76], [-8.006, 5.109, 11.76], [-3.582, 4.014, 11.76], [0.0, 0.0, 11.76], [-8.849, 2.19, 11.76], [-2.739, 6.933, 11.76], [-8.322, -4.196, 11.566], [-2.212, 0.547, 11.566], [-11.061, 2.737, 11.566], [-4.951, 7.481, 11.566], [-11.904, -0.182, 11.566], [-7.479, -1.277, 11.566], [-5.794, 4.561, 11.566], [-1.369, 3.467, 11.566], [-6.636, 1.642, 11.566], [-6.215, 3.102, 10.026], [-11.482, 1.277, 10.026], [-7.058, 0.182, 10.026], [-0.948, 4.926, 10.026], [-7.901, -2.737, 10.026], [-5.372, 6.021, 10.026], [-1.791, 2.007, 10.026], [-10.64, 4.196, 10.026], [-2.634, -0.912, 10.026], [-10.113, -2.19, 10.173], [-4.003, 2.554, 10.173], [-10.956, -5.109, 10.173], [-4.846, -0.365, 10.173], [-2.318, 8.393, 10.173], [-9.27, 0.73, 10.173], [-5.688, -3.284, 10.173], [-3.16, 5.474, 10.173], [-8.427, 3.649, 10.173], [-8.006, 5.109, 8.473], [0.0, 0.0, 8.473], [-8.849, 2.19, 8.473], [-2.739, 6.933, 8.473], [-9.692, -0.73, 8.473], [-5.267, -1.825, 8.473], [-3.582, 4.014, 8.473], [-10.534, -3.649, 8.473], [-4.424, 1.095, 8.473], [-11.904, -0.182, 8.495], [-5.794, 4.561, 8.495], [-1.369, 3.467, 8.495], [-6.636, 1.642, 8.495], [-2.212, 0.547, 8.495], [-11.061, 2.737, 8.495], [-7.479, -1.277, 8.495], [-4.951, 7.481, 8.495], [-8.322, -4.196, 8.495], [-7.901, -2.737, 7.145], [-1.791, 2.007, 7.145], [-10.64, 4.196, 7.145], [-2.634, -0.912, 7.145], [-11.482, 1.277, 7.145], [-7.058, 0.182, 7.145], [-5.372, 6.021, 7.145], [-0.948, 4.926, 7.145], [-6.215, 3.102, 7.145], [-2.318, 8.393, 7.06], [-5.688, -3.284, 7.06], [-3.16, 5.474, 7.06], [-8.427, 3.649, 7.06], [-4.003, 2.554, 7.06], [-10.956, -5.109, 7.06], [-9.27, 0.73, 7.06], [-4.846, -0.365, 7.06], [-10.113, -2.19, 7.06]]}}, {"contact_thickness": "7 planes", "contact_strains": [0.0445, -0.0264], "area_A2": 124.55, "weight": 0.5, "values": {"electron_barrier_eV": 0.274, "hole_barrier_eV": 0.768, "work_function_of_slab_underside_eV": 4.368, "vacuum_level_change_on_adding_sheet_eV": 0.628, "rigid_work_of_separation_J_per_m2": 1.84, "spacing_between_outer_planes_A": 2.447}, "largest_force_eV_per_A": 0.032, "structure_from_learned_potential": {"cell_A": [[-1.896, 9.853, 0.0], [-11.377, -6.568, 0.0], [0.0, 0.0, 29.14]], "symbols": ["Zr", "Se", "Se", "Zr", "Se", "Se", "Zr", "Se", "Se", "Zr", "Se", "Se", "Zr", "Se", "Se", "Zr", "Se", "Se", "Zr", "Se", "Se", "Zr", "Se", "Se", "Zr", "Se", "Se", "Zr", "Se", "Se", "Ta", "Ta", "Ta", "Ta", "Ta", "Ta", "Ta", "Ta", "Ta", "N", "N", "N", "N", "N", "N", "N", "N", "N", "Ta", "Ta", "Ta", "Ta", "Ta", "Ta", "Ta", "Ta", "Ta", "N", "N", "N", "N", "N", "N", "N", "N", "N", "Ta", "Ta", "Ta", "Ta", "Ta", "Ta", "Ta", "Ta", "Ta", "N", "N", "N", "N", "N", "N", "N", "N", "N", "Ta", "Ta", "Ta", "Ta", "Ta", "Ta", "Ta", "Ta", "Ta", "N", "N", "N", "N", "N", "N", "N", "N", "N", "Ta", "Ta", "Ta", "Ta", "Ta", "Ta", "Ta", "Ta", "Ta", "N", "N", "N", "N", "N", "N", "N", "N", "N", "Ta", "Ta", "Ta", "Ta", "Ta", "Ta", "Ta", "Ta", "Ta", "N", "N", "N", "N", "N", "N", "N", "N", "N", "Ta", "Ta", "Ta", "Ta", "Ta", "Ta", "Ta", "Ta", "Ta", "N", "N", "N", "N", "N", "N", "N", "N", "N"], "positions_A": [[-14.252, 0.522, 20.442], [-14.134, 2.684, 22.009], [-12.472, 1.558, 18.666], [-15.966, 3.769, 20.417], [-16.009, 6.032, 21.811], [-14.008, 4.743, 18.551], [-10.507, 0.388, 20.254], [-10.472, 2.477, 21.989], [-8.538, 1.587, 18.813], [-12.234, 3.716, 20.377], [-12.338, 5.949, 21.865], [-10.243, 4.77, 18.884], [-14.126, 6.988, 20.16], [-14.187, 9.115, 21.809], [-12.121, 7.964, 18.538], [-8.567, 3.738, 20.666], [-8.519, 5.966, 22.14], [-6.761, 4.923, 18.973], [-10.335, 6.939, 20.434], [-10.454, 9.231, 21.852], [-8.322, 8.093, 18.915], [-4.713, 3.843, 20.368], [-4.629, 5.892, 22.086], [-2.887, 4.996, 18.59], [-6.504, 7.099, 20.655], [-6.547, 9.368, 22.043], [-4.752, 8.153, 18.925], [-8.5, 10.348, 20.457], [-8.395, 12.516, 22.011], [-6.559, 11.445, 18.814], [-2.444, 6.909, 16.486], [-7.713, 5.033, 16.406], [-3.64, 4.068, 16.222], [-8.866, 2.262, 16.291], [-4.8, 1.139, 16.282], [0.248, -0.056, 16.456], [-9.787, -0.728, 16.223], [-5.723, -1.785, 16.374], [-10.927, -3.61, 16.482], [-6.804, 1.696, 16.316], [-11.92, -0.204, 16.279], [-7.734, -1.215, 16.324], [-1.545, 3.508, 16.276], [-8.795, -4.073, 16.177], [-5.776, 4.553, 16.263], [-2.655, 0.633, 16.196], [-11.057, 2.765, 16.304], [-5.414, 7.592, 16.175], [-2.918, -0.857, 14.927], [-8.224, -2.685, 14.886], [-5.627, 6.118, 14.862], [-10.928, 4.278, 14.872], [-6.476, 3.16, 14.785], [-2.111, 2.053, 14.891], [-11.718, 1.336, 14.815], [-7.36, 0.262, 14.828], [-1.231, 5.002, 14.803], [-8.748, 3.812, 14.891], [-2.655, 8.492, 15.036], [-9.561, 0.844, 14.843], [-3.464, 5.678, 14.938], [-10.48, -2.194, 14.883], [-7.945, 6.609, 14.923], [-4.336, 2.594, 14.847], [-11.319, -5.052, 14.938], [-5.191, -0.331, 14.869], [-4.424, 1.095, 13.364], [-9.692, -0.73, 13.364], [-5.267, -1.825, 13.364], [-10.534, -3.649, 13.364], [-8.006, 5.109, 13.364], [-3.582, 4.014, 13.364], [0.0, 0.0, 13.364], [-8.849, 2.19, 13.364], [-2.739, 6.933, 13.364], [-8.322, -4.196, 13.182], [-2.212, 0.547, 13.182], [-11.061, 2.737, 13.182], [-4.951, 7.481, 13.182], [-11.904, -0.182, 13.182], [-7.479, -1.277, 13.182], [-5.794, 4.561, 13.182], [-1.369, 3.467, 13.182], [-6.636, 1.642, 13.182], [-6.215, 3.102, 11.584], [-11.482, 1.277, 11.584], [-7.058, 0.182, 11.584], [-0.948, 4.926, 11.584], [-7.901, -2.737, 11.584], [-5.372, 6.021, 11.584], [-1.791, 2.007, 11.584], [-10.64, 4.196, 11.584], [-2.634, -0.912, 11.584], [-10.113, -2.19, 11.809], [-4.003, 2.554, 11.809], [-10.956, -5.109, 11.809], [-4.846, -0.365, 11.809], [-2.318, 8.393, 11.809], [-9.27, 0.73, 11.809], [-5.688, -3.284, 11.809], [-3.16, 5.474, 11.809], [-8.427, 3.649, 11.809], [-8.006, 5.109, 10.207], [0.0, 0.0, 10.207], [-8.849, 2.19, 10.207], [-2.739, 6.933, 10.207], [-9.692, -0.73, 10.207], [-5.267, -1.825, 10.207], [-3.582, 4.014, 10.207], [-10.534, -3.649, 10.207], [-4.424, 1.095, 10.207], [-11.904, -0.182, 9.997], [-5.794, 4.561, 9.997], [-1.369, 3.467, 9.997], [-6.636, 1.642, 9.997], [-2.212, 0.547, 9.997], [-11.061, 2.737, 9.997], [-7.479, -1.277, 9.997], [-4.951, 7.481, 9.997], [-8.322, -4.196, 9.997], [-7.901, -2.737, 8.391], [-1.791, 2.007, 8.391], [-10.64, 4.196, 8.391], [-2.634, -0.912, 8.391], [-11.482, 1.277, 8.391], [-7.058, 0.182, 8.391], [-5.372, 6.021, 8.391], [-0.948, 4.926, 8.391], [-6.215, 3.102, 8.391], [-2.318, 8.393, 8.64], [-5.688, -3.284, 8.64], [-3.16, 5.474, 8.64], [-8.427, 3.649, 8.64], [-4.003, 2.554, 8.64], [-10.956, -5.109, 8.64], [-9.27, 0.73, 8.64], [-4.846, -0.365, 8.64], [-10.113, -2.19, 8.64], [-9.692, -0.73, 7.138], [-3.582, 4.014, 7.138], [-10.534, -3.649, 7.138], [-4.424, 1.095, 7.138], [-13.273, 3.284, 7.138], [-8.849, 2.19, 7.138], [-5.267, -1.825, 7.138], [-2.739, 6.933, 7.138], [-8.006, 5.109, 7.138], [-2.212, 0.547, 7.0], [-7.479, -1.277, 7.0], [-4.951, 7.481, 7.0], [-8.322, -4.196, 7.0], [-5.794, 4.561, 7.0], [-1.369, 3.467, 7.0], [-11.061, 2.737, 7.0], [-6.636, 1.642, 7.0], [-11.904, -0.182, 7.0]]}, "structure_after_dft": {"cell_A": [[-1.896, 9.853, 0.0], [-11.377, -6.568, 0.0], [0.0, 0.0, 29.14]], "symbols": ["Zr", "Se", "Se", "Zr", "Se", "Se", "Zr", "Se", "Se", "Zr", "Se", "Se", "Zr", "Se", "Se", "Zr", "Se", "Se", "Zr", "Se", "Se", "Zr", "Se", "Se", "Zr", "Se", "Se", "Zr", "Se", "Se", "Ta", "Ta", "Ta", "Ta", "Ta", "Ta", "Ta", "Ta", "Ta", "N", "N", "N", "N", "N", "N", "N", "N", "N", "Ta", "Ta", "Ta", "Ta", "Ta", "Ta", "Ta", "Ta", "Ta", "N", "N", "N", "N", "N", "N", "N", "N", "N", "Ta", "Ta", "Ta", "Ta", "Ta", "Ta", "Ta", "Ta", "Ta", "N", "N", "N", "N", "N", "N", "N", "N", "N", "Ta", "Ta", "Ta", "Ta", "Ta", "Ta", "Ta", "Ta", "Ta", "N", "N", "N", "N", "N", "N", "N", "N", "N", "Ta", "Ta", "Ta", "Ta", "Ta", "Ta", "Ta", "Ta", "Ta", "N", "N", "N", "N", "N", "N", "N", "N", "N", "Ta", "Ta", "Ta", "Ta", "Ta", "Ta", "Ta", "Ta", "Ta", "N", "N", "N", "N", "N", "N", "N", "N", "N", "Ta", "Ta", "Ta", "Ta", "Ta", "Ta", "Ta", "Ta", "Ta", "N", "N", "N", "N", "N", "N", "N", "N", "N"], "positions_A": [[-13.968, 0.609, 20.439], [-13.877, 2.796, 21.934], [-12.28, 1.621, 18.609], [-15.711, 3.837, 20.305], [-15.808, 6.084, 21.774], [-13.763, 4.816, 18.501], [-10.265, 0.519, 20.055], [-10.194, 2.552, 21.877], [-8.226, 1.775, 18.793], [-11.963, 3.759, 20.281], [-12.073, 6.023, 21.77], [-9.967, 4.891, 18.826], [-13.955, 7.025, 20.142], [-13.885, 9.196, 21.724], [-11.94, 8.005, 18.531], [-8.282, 3.902, 20.644], [-8.243, 6.116, 22.08], [-6.503, 5.05, 18.915], [-10.075, 7.057, 20.393], [-10.208, 9.347, 21.744], [-8.08, 8.206, 18.842], [-4.484, 3.96, 20.344], [-4.404, 5.988, 22.056], [-2.664, 5.046, 18.592], [-6.194, 7.24, 20.555], [-6.3, 9.48, 21.95], [-4.421, 8.21, 18.81], [-8.244, 10.454, 20.379], [-8.167, 12.596, 21.962], [-6.3, 11.577, 18.726], [-2.461, 6.952, 16.432], [-7.708, 5.023, 16.394], [-3.562, 4.069, 16.247], [-8.826, 2.226, 16.278], [-4.608, 1.135, 16.213], [0.165, -0.086, 16.353], [-9.713, -0.693, 16.221], [-5.525, -1.859, 16.321], [-10.783, -3.579, 16.303], [-6.738, 1.66, 16.217], [-11.928, -0.191, 16.239], [-7.687, -1.237, 16.251], [-1.517, 3.516, 16.263], [-8.778, -4.084, 16.212], [-5.765, 4.546, 16.215], [-2.517, 0.597, 16.21], [-11.092, 2.768, 16.225], [-5.399, 7.583, 16.215], [-3.015, -0.823, 14.847], [-8.27, -2.662, 14.85], [-5.698, 6.114, 14.836], [-10.983, 4.288, 14.843], [-6.522, 3.188, 14.82], [-2.132, 2.078, 14.898], [-11.773, 1.354, 14.81], [-7.399, 0.274, 14.847], [-1.281, 5.011, 14.809], [-8.805, 3.799, 14.899], [-2.689, 8.486, 14.954], [-9.62, 0.856, 14.829], [-3.513, 5.668, 14.937], [-10.524, -2.114, 14.856], [-8.002, 6.623, 14.912], [-4.372, 2.64, 14.849], [-11.368, -5.031, 14.904], [-5.262, -0.324, 14.875], [-4.424, 1.095, 13.376], [-9.692, -0.73, 13.376], [-5.267, -1.825, 13.376], [-10.534, -3.649, 13.376], [-8.006, 5.109, 13.376], [-3.582, 4.014, 13.376], [0.0, 0.0, 13.376], [-8.849, 2.19, 13.376], [-2.739, 6.933, 13.376], [-8.322, -4.196, 13.225], [-2.212, 0.547, 13.225], [-11.061, 2.737, 13.225], [-4.951, 7.481, 13.225], [-11.904, -0.182, 13.225], [-7.479, -1.277, 13.225], [-5.794, 4.561, 13.225], [-1.369, 3.467, 13.225], [-6.636, 1.642, 13.225], [-6.215, 3.102, 11.614], [-11.482, 1.277, 11.614], [-7.058, 0.182, 11.614], [-0.948, 4.926, 11.614], [-7.901, -2.737, 11.614], [-5.372, 6.021, 11.614], [-1.791, 2.007, 11.614], [-10.64, 4.196, 11.614], [-2.634, -0.912, 11.614], [-10.113, -2.19, 11.81], [-4.003, 2.554, 11.81], [-10.956, -5.109, 11.81], [-4.846, -0.365, 11.81], [-2.318, 8.393, 11.81], [-9.27, 0.73, 11.81], [-5.688, -3.284, 11.81], [-3.16, 5.474, 11.81], [-8.427, 3.649, 11.81], [-8.006, 5.109, 10.253], [0.0, 0.0, 10.253], [-8.849, 2.19, 10.253], [-2.739, 6.933, 10.253], [-9.692, -0.73, 10.253], [-5.267, -1.825, 10.253], [-3.582, 4.014, 10.253], [-10.534, -3.649, 10.253], [-4.424, 1.095, 10.253], [-11.904, -0.182, 10.009], [-5.794, 4.561, 10.009], [-1.369, 3.467, 10.009], [-6.636, 1.642, 10.009], [-2.212, 0.547, 10.009], [-11.061, 2.737, 10.009], [-7.479, -1.277, 10.009], [-4.951, 7.481, 10.009], [-8.322, -4.196, 10.009], [-7.901, -2.737, 8.391], [-1.791, 2.007, 8.391], [-10.64, 4.196, 8.391], [-2.634, -0.912, 8.391], [-11.482, 1.277, 8.391], [-7.058, 0.182, 8.391], [-5.372, 6.021, 8.391], [-0.948, 4.926, 8.391], [-6.215, 3.102, 8.391], [-2.318, 8.393, 8.661], [-5.688, -3.284, 8.661], [-3.16, 5.474, 8.661], [-8.427, 3.649, 8.661], [-4.003, 2.554, 8.661], [-10.956, -5.109, 8.661], [-9.27, 0.73, 8.661], [-4.846, -0.365, 8.661], [-10.113, -2.19, 8.661], [-9.692, -0.73, 7.199], [-3.582, 4.014, 7.199], [-10.534, -3.649, 7.199], [-4.424, 1.095, 7.199], [-13.273, 3.284, 7.199], [-8.849, 2.19, 7.199], [-5.267, -1.825, 7.199], [-2.739, 6.933, 7.199], [-8.006, 5.109, 7.199], [-2.212, 0.547, 7.001], [-7.479, -1.277, 7.001], [-4.951, 7.481, 7.001], [-8.322, -4.196, 7.001], [-5.794, 4.561, 7.001], [-1.369, 3.467, 7.001], [-11.061, 2.737, 7.001], [-6.636, 1.642, 7.001], [-11.904, -0.182, 7.001]]}}], "notes_on_the_results": {"notes": ["in the slab's own method the sheet's conduction edge lies at +0.10 eV from the Fermi level, so with 0.1 eV of smearing electrons enter that band and hold the Fermi level there; the electron barrier uses HSE06's edge with its spin–orbit shift, which lies at +0.18 eV from that one", "the sheet is chemically bound, by over 1 J/m², so mixed states may lie in its gap, and the barriers only say where the free sheet's edges would lie"]}, "run_times": ["starting structure from the learned potential PET-MAD, 2 runs (138 to 156 atoms): 84 to 176 s each on 16 vCPUs (AMD EPYC, Intel Xeon).", "r²SCAN+rVV10 relaxation in our DFT code, 2 runs (138 to 156 atoms): 1,256 to 1,364 s each on 60 vCPUs (AMD EPYC).", "r²SCAN+rVV10 single point in our DFT code, 2 runs (138 to 156 atoms): 171 to 273 s each on 60 vCPUs (AMD EPYC).", "r²SCAN+rVV10 single points on the whole and its two parts in our DFT code, 2 runs (138 to 156 atoms): 162 to 264 s each on 60 vCPUs (AMD EPYC)."]}